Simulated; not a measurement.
{"formula": "FeRhIrAl", "space_group": "F-43m", "property": "optical response and colour of a metal", "method": {"name": "r²SCAN", "program": "dft", "known_error": "In our tests on 21 metals, its reflectance near 633 nm missed the measured one by 4 percentage points in the median, but by 19 to 28 in copper, TiN and AuAl₂, and in an earlier test by 38 in VN."}, "notes": ["The spectrum is that of independent particles, without local fields or spin–orbit coupling. The free electrons' damping isn't calculated, but taken as 0.1 eV. The transitions between bands are smeared by 0.1 eV, and their lifetimes, which would smooth peaks and dips, are left out.", "A reflectance is a flat surface's at normal incidence, and the colour is that of its mirror reflection in daylight. They and ε are means over polarisations. The film is free-standing and has that mean ε, and the sunlight is AM1.5G. The sphere is far smaller than the wavelength, and a value for a range is a mean over photon energy.", "These are the figures of the magnetic order that is given, and can change much with that order. The plasma energy and colour can be far off if the moments are false.", "The lowest plasmon is taken as the first energy at which ε₁ rises through zero with an ε₂ under 2, or under 5 if that zero is sharp. The strongest peak of energy loss can lie far higher. Over 8 eV ε₁ often grazes zero, so the plasmon can be many eV wide, and another zero could have counted. Its energy hasn't been tested against measurement.", "The remaining notes are on the crystal's structure and ground state.", "r²SCAN puts the magnetic metals Cr, Fe and Co too low in energy beside many of their compounds, so one that has been made can seem unstable, most of all where that element is among its competing phases.", "r²SCAN can give a metal moments that are too large, or that the real one lacks, and can choose the wrong order."], "structure": {"cell": {"a": 5.991}, "sites": [["Fe", "4a", 0, 0, 0], ["Rh", "4c", 0.25, 0.25, 0.25], ["Ir", "4d", 0.75, 0.75, 0.75], ["Al", "4b", 0.5, 0.5, 0.5]], "relaxed_in": "r²SCAN", "starting_structure": "a calculated one from the Alexandria database"}, "values": {"unscreened_plasma_energy_of_free_electrons_eV": 4.57, "lowest_plasmon_eV": 20.19, "interband_onset_eV": null, "reflectance_percent": {"450 nm": 53, "550 nm": 56, "633 nm": 53, "650 nm": 53}, "permittivity_at_633_nm": {"ε1": 15, "ε2": 26}, "interband_ε2": {"0.5 eV": 20, "0.75 eV": 16, "1 eV": 14, "1.25 eV": 14, "1.5 eV": 15, "2 eV": 27, "3 eV": 24, "5 eV": 7.1}, "colour_CIELAB": {"L*": 79, "a*": -2, "b*": 1, "C*": 3}, "sunlight_absorbed_by_an_opaque_piece_percent": 47, "daylight_through_a_10_nm_film_percent": 15, "absorption_of_a_small_sphere_in_water_um2_per_um3": {"400 to 700 nm": 9.3, "700 to 1350 nm": 4.8}, "mean_interband_ε2_from_800_to_2500_nm": 15}, "ground_state": {"method": "r²SCAN", "program": "dft", "energy_above_hull_meV_per_atom": 3, "magnetic_order": "ferromagnetic"}, "notes_on_the_results": {"notes": ["The mean ε₁ first rises through zero at 0.94 eV, but with an ε₂ of 16 that is too damped to count as a plasmon. The lowest zero that is sharp, or has little loss, is the plasmon at 20.19 eV.", "Up to 8 eV, the mean ε₂ of the transitions between bands has a local peak of 29 at 2.2 eV. It is already over 1 at 0.3 eV, the lowest energy that is looked at, so no onset is given. A clear window, in which it stays under 1 just above the plasmon, is looked for only where the plasmon lies under 5 eV.", "Between 0.5 and 5 eV, a small sphere of it in water absorbs with its most prominent peak at 0.95 eV, where its cross-section for each volume is 6.0 μm² per μm³ and ε is 0.34 + 16i. By 5 eV that cross-section has risen further, to 74. The sphere's plasmon needs ε₁ near −3.5 and a small ε₂."]}, "run_times": {"this_property": ["r²SCAN single point with independent-particle optics (4 atoms, 16×16×16 k-mesh, 63 bands, k·p interpolation between the k-points, spin-polarised): 1.8 min on 4 vCPUs (AMD EPYC)."]}}